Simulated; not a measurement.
{"material": "amorphous Al₀.₉Pr₀.₁O₁.₅ on 4H-SiC", "family": "amorphous insulators on GaN and silicon carbide", "design": {"channel": "4H-SiC", "host": "Al", "guest": "Pr", "share": 0.1, "nitrogen": 0}, "what": "one periodic stack of amorphous Al₀.₉Pr₀.₁O₁.₅ and 4H-SiC(0001), with two interfaces", "formula": "Al40Pr4C120H24O78Si120", "method": "Quenched from the melt with the learned potential PET-MAD, and partly relaxed in r²SCAN (our DFT code) with the channel's inner planes held. The barriers use this stack's line-up, HSE06 edges for the channel, and dielectric-dependent PBE0 edges for the vibrating glass. The channel is two mirrored halves, whose backs are capped with hydrogen and face each other across a gap.", "check_against_measurements": {"summary": "Barriers for holes were compared with 18 photoemission values from three groups, mostly of simple oxides on GaN. A change of insulator within one group's values was 0.63 eV off, against 1.03 eV for predicting no change, but among the metal oxides alone it was hardly better than predicting no change. Barriers for electrons failed the same check (1.6 eV off, no better than no change), and oxynitrides, the interface's own dipole and the other properties are unchecked.", "properties": {"barrier for holes": {"bar": "missed, with an error in a change of 0.63 eV, where 0.5 was allowed and predicting no change gives 1.03", "least_change_taken_as_resolved": "0.65 eV"}}, "failed": {"barrier for electrons": "an error in a change of 1.63 eV, against a bar of 0.50 and 1.60 for predicting no change"}}, "known_limit": "Against 12 measured cases on GaN and SiC, ten of this method's conduction edges were within about 0.8 eV, as often high as low. MgO's was about 3 eV too low, and that of an oxide of Al and Ti 1.5 eV too high. So a change in the barrier for electrons between insulators was no better than predicting none. Where our DFT code holds a lanthanide's 4f shell in the core, it uses pslibrary's PAW files with an added f projector. That projector was set by agreement with VASP, so a repeat in VASP isn't wholly independent.", "caveats": ["The learned potential treated Pr as La. DFT has Pr with its 4f shell in the core, so the edges leave out any 4f levels.", "By our own rule, a cell is partly crystallised if its cations' strongest Bragg peak is over half a perfect crystal's. Glassy ones have 0.15 to 0.4 of it, and some lie between.", "The hybrid's gaps of these glasses can miss those of real films by about 2 eV either way. Silica's is 9.9 eV against a measured 8.9 (Afanas'ev and Stesmans, 2000), and MgO's barriers on GaN are 2.3 eV for holes and 0.1 for electrons, against a measured 1.2 and 2.8 (Supardan and colleagues, 2019)."], "against_photoemission": "This very pair wasn't compared. In the check's Al₂O₃ on 4H-SiC, the insulator's conduction edge over the channel's valence edge is 0.82 eV below one group's measured value, and the barrier for holes is 0.71 eV above one group's measured value. This design may miss by another amount.", "quench_ps": 13.8, "partly_crystallised": false, "strongest_bragg_peak_of_the_cations": 0.389, "barriers_ev": {"electrons": 1.193, "holes": 2.66}, "r2scan_gap_at_one_k_point_ev": 2.914, "largest_force_left_ev_angstrom": 0.092, "structure_from_learned_potential": {"lattice_angstrom": [[9.228, 5.328, 0.0], [-9.228, 5.328, 0.0], [0.0, 0.0, 44.042]], "sites_fractional": [["Si", 0.9997, 0.5088, 0.6239], ["Si", 0.1726, 0.8395, 0.6245], ["Si", 0.0021, 0.0111, 0.6234], ["Si", 0.1718, 0.3388, 0.6217], ["Si", 0.3325, 0.6694, 0.6196], ["Si", 0.3316, 0.1711, 0.6217], ["Si", 0.502, 0.5089, 0.6229], ["Si", 0.6635, 0.837, 0.62], ["Si", 0.5007, 0.0024, 0.6205], ["Si", 0.6668, 0.335, 0.6224], ["Si", 0.83, 0.6677, 0.623], ["Si", 0.8307, 0.1703, 0.6225], ["C", 0.1662, 0.6717, 0.6083], ["C", 0.3342, 0.0047, 0.6082], ["C", 0.1673, 0.1712, 0.6071], ["C", 0.3353, 0.5046, 0.607], ["C", 0.4981, 0.8361, 0.6062], ["C", 0.5002, 0.339, 0.6093], ["C", 0.6678, 0.6714, 0.6076], ["C", 0.8333, 0.0041, 0.6081], ["C", 0.6661, 0.1693, 0.6073], ["C", 0.8329, 0.5033, 0.6082], ["C", 0.002, 0.8384, 0.6112], ["C", 0.0012, 0.3391, 0.61], ["Si", 0.166, 0.6676, 0.5651], ["Si", 0.3331, 0.0005, 0.5651], ["Si", 0.1666, 0.1673, 0.5647], ["Si", 0.3337, 0.5004, 0.5646], ["Si", 0.4996, 0.8338, 0.564], ["Si", 0.5, 0.3345, 0.5656], ["Si", 0.6669, 0.667, 0.5648], ["Si", 0.8337, 0.0009, 0.5651], ["Si", 0.6666, 0.1671, 0.5647], ["Si", 0.8334, 0.5006, 0.5653], ["Si", 0.0005, 0.8342, 0.5663], ["Si", 0.0001, 0.3345, 0.5658], ["C", 0.1667, 0.5, 0.5509], ["C", 0.3333, 0.8333, 0.5509], ["C", 0.1667, 1.0, 0.5509], ["C", 0.3333, 0.3333, 0.5509], ["C", 0.5, 0.6667, 0.5509], ["C", 0.5, 0.1667, 0.5509], ["C", 0.6667, 0.5, 0.5509], ["C", 0.8333, 0.8333, 0.5509], ["C", 0.6667, 1.0, 0.5509], ["C", 0.8333, 0.3333, 0.5509], ["C", 0.0, 0.6667, 0.5509], ["C", 0.0, 0.1667, 0.5509], ["Si", 0.1667, 0.5, 0.5079], ["Si", 0.3333, 0.8333, 0.5079], ["Si", 0.1667, 1.0, 0.5079], ["Si", 0.3333, 0.3333, 0.5079], ["Si", 0.5, 0.6667, 0.5079], ["Si", 0.5, 0.1667, 0.5079], ["Si", 0.6667, 0.5, 0.5079], ["Si", 0.8333, 0.8333, 0.5079], ["Si", 0.6667, 1.0, 0.5079], ["Si", 0.8333, 0.3333, 0.5079], ["Si", 0.0, 0.6667, 0.5079], ["Si", 0.0, 0.1667, 0.5079], ["C", 0.1667, 0.6667, 0.4936], ["C", 0.3333, 0.0, 0.4936], ["C", 0.1667, 0.1667, 0.4936], ["C", 0.3333, 0.5, 0.4936], ["C", 0.5, 0.8333, 0.4936], ["C", 0.5, 0.3333, 0.4936], ["C", 0.6667, 0.6667, 0.4936], ["C", 0.8333, 0.0, 0.4936], ["C", 0.6667, 0.1667, 0.4936], ["C", 0.8333, 0.5, 0.4936], ["C", 0.0, 0.8333, 0.4936], ["C", 0.0, 0.3333, 0.4936], ["Si", 0.1667, 0.6667, 0.4507], ["Si", 0.3333, 0.0, 0.4507], ["Si", 0.1667, 0.1667, 0.4507], ["Si", 0.3333, 0.5, 0.4507], ["Si", 0.5, 0.8333, 0.4507], ["Si", 0.5, 0.3333, 0.4507], ["Si", 0.6667, 0.6667, 0.4507], ["Si", 0.8333, 0.0, 0.4507], ["Si", 0.6667, 0.1667, 0.4507], ["Si", 0.8333, 0.5, 0.4507], ["Si", 0.0, 0.8333, 0.4507], ["Si", 0.0, 0.3333, 0.4507], ["C", 1.0, 0.5, 0.4365], ["C", 0.1667, 0.8333, 0.4365], ["C", 0.0, 0.0, 0.4365], ["C", 0.1667, 0.3333, 0.4365], ["C", 0.3333, 0.6667, 0.4365], ["C", 0.3333, 0.1667, 0.4365], ["C", 0.5, 0.5, 0.4365], ["C", 0.6667, 0.8333, 0.4365], ["C", 0.5, 1.0, 0.4365], ["C", 0.6667, 0.3333, 0.4365], ["C", 0.8333, 0.6667, 0.4365], ["C", 0.8333, 0.1667, 0.4365], ["Si", 1.0, 0.5, 0.3935], ["Si", 0.1667, 0.8333, 0.3935], ["Si", 0.0, 0.0, 0.3935], ["Si", 0.1667, 0.3333, 0.3935], ["Si", 0.3333, 0.6667, 0.3935], ["Si", 0.3333, 0.1667, 0.3935], ["Si", 0.5, 0.5, 0.3935], ["Si", 0.6667, 0.8333, 0.3935], ["Si", 0.5, 1.0, 0.3935], ["Si", 0.6667, 0.3333, 0.3935], ["Si", 0.8333, 0.6667, 0.3935], ["Si", 0.8333, 0.1667, 0.3935], ["C", 0.1667, 0.6667, 0.3792], ["C", 0.3333, 0.0, 0.3792], ["C", 0.1667, 0.1667, 0.3792], ["C", 0.3333, 0.5, 0.3792], ["C", 0.5, 0.8333, 0.3792], ["C", 0.5, 0.3333, 0.3792], ["C", 0.6667, 0.6667, 0.3792], ["C", 0.8333, 0.0, 0.3792], ["C", 0.6667, 0.1667, 0.3792], ["C", 0.8333, 0.5, 0.3792], ["C", 0.0, 0.8333, 0.3792], ["C", 0.0, 0.3333, 0.3792], ["H", 0.1667, 0.6667, 0.3549], ["H", 0.3333, 0.0, 0.3549], ["H", 0.1667, 0.1667, 0.3549], ["H", 0.3333, 0.5, 0.3549], ["H", 0.5, 0.8333, 0.3549], ["H", 0.5, 0.3333, 0.3549], ["H", 0.6667, 0.6667, 0.3549], ["H", 0.8333, 0.0, 0.3549], ["H", 0.6667, 0.1667, 0.3549], ["H", 0.8333, 0.5, 0.3549], ["H", 0.0, 0.8333, 0.3549], ["H", 0.0, 0.3333, 0.3549], ["Si", 0.0014, 0.5026, 0.0014], ["Si", 0.1638, 0.8345, 0.0017], ["Si", 0.0045, 0.0037, 0.9995], ["Si", 0.1679, 0.3357, 0.999], ["Si", 0.3338, 0.6748, 0.9996], ["Si", 0.3346, 0.1669, 0.9987], ["Si", 0.5027, 0.5013, 0.998], ["Si", 0.6616, 0.8322, 0.9973], ["Si", 0.5056, 0.0081, 0.002], ["Si", 0.6718, 0.3364, 0.0002], ["Si", 0.8332, 0.6667, 0.0016], ["Si", 0.8364, 0.1707, 0.9994], ["C", 0.1668, 0.6689, 0.0149], ["C", 0.334, 0.0018, 0.014], ["C", 0.1703, 0.1707, 0.0137], ["C", 0.3352, 0.5046, 0.0121], ["C", 0.5012, 0.8374, 0.0143], ["C", 0.5014, 0.3337, 0.013], ["C", 0.6663, 0.6688, 0.0134], ["C", 0.8331, 0.0002, 0.012], ["C", 0.6714, 0.1713, 0.0152], ["C", 0.8348, 0.5018, 0.0153], ["C", 0.9988, 0.8359, 0.0152], ["C", 0.0027, 0.3357, 0.0142], ["Si", 0.1668, 0.6669, 0.0576], ["Si", 0.3335, 0.0007, 0.0573], ["Si", 0.1676, 0.1676, 0.0568], ["Si", 0.3337, 0.5008, 0.0562], ["Si", 0.5005, 0.8338, 0.0571], ["Si", 0.5, 0.3333, 0.0565], ["Si", 0.6662, 0.6673, 0.0566], ["Si", 0.8328, 0.9995, 0.0562], ["Si", 0.6678, 0.1676, 0.0576], ["Si", 0.8334, 0.5001, 0.0577], ["Si", 0.9995, 0.8339, 0.0576], ["Si", 0.0005, 0.3335, 0.0571], ["C", 0.1667, 0.5, 0.0713], ["C", 0.3333, 0.8333, 0.0713], ["C", 0.1667, 1.0, 0.0713], ["C", 0.3333, 0.3333, 0.0713], ["C", 0.5, 0.6667, 0.0713], ["C", 0.5, 0.1667, 0.0713], ["C", 0.6667, 0.5, 0.0713], ["C", 0.8333, 0.8333, 0.0713], ["C", 0.6667, 1.0, 0.0713], ["C", 0.8333, 0.3333, 0.0713], ["C", 0.0, 0.6667, 0.0713], ["C", 0.0, 0.1667, 0.0713], ["Si", 0.1667, 0.5, 0.1143], ["Si", 0.3333, 0.8333, 0.1143], ["Si", 0.1667, 1.0, 0.1143], ["Si", 0.3333, 0.3333, 0.1143], ["Si", 0.5, 0.6667, 0.1143], ["Si", 0.5, 0.1667, 0.1143], ["Si", 0.6667, 0.5, 0.1143], ["Si", 0.8333, 0.8333, 0.1143], ["Si", 0.6667, 1.0, 0.1143], ["Si", 0.8333, 0.3333, 0.1143], ["Si", 0.0, 0.6667, 0.1143], ["Si", 0.0, 0.1667, 0.1143], ["C", 0.1667, 0.6667, 0.1287], ["C", 0.3333, 0.0, 0.1287], ["C", 0.1667, 0.1667, 0.1287], ["C", 0.3333, 0.5, 0.1287], ["C", 0.5, 0.8333, 0.1287], ["C", 0.5, 0.3333, 0.1287], ["C", 0.6667, 0.6667, 0.1287], ["C", 0.8333, 0.0, 0.1287], ["C", 0.6667, 0.1667, 0.1287], ["C", 0.8333, 0.5, 0.1287], ["C", 0.0, 0.8333, 0.1287], ["C", 0.0, 0.3333, 0.1287], ["Si", 0.1667, 0.6667, 0.1715], ["Si", 0.3333, 0.0, 0.1715], ["Si", 0.1667, 0.1667, 0.1715], ["Si", 0.3333, 0.5, 0.1715], ["Si", 0.5, 0.8333, 0.1715], ["Si", 0.5, 0.3333, 0.1715], ["Si", 0.6667, 0.6667, 0.1715], ["Si", 0.8333, 0.0, 0.1715], ["Si", 0.6667, 0.1667, 0.1715], ["Si", 0.8333, 0.5, 0.1715], ["Si", 0.0, 0.8333, 0.1715], ["Si", 0.0, 0.3333, 0.1715], ["C", 1.0, 0.5, 0.1857], ["C", 0.1667, 0.8333, 0.1857], ["C", 0.0, 0.0, 0.1857], ["C", 0.1667, 0.3333, 0.1857], ["C", 0.3333, 0.6667, 0.1857], ["C", 0.3333, 0.1667, 0.1857], ["C", 0.5, 0.5, 0.1857], ["C", 0.6667, 0.8333, 0.1857], ["C", 0.5, 1.0, 0.1857], ["C", 0.6667, 0.3333, 0.1857], ["C", 0.8333, 0.6667, 0.1857], ["C", 0.8333, 0.1667, 0.1857], ["Si", 1.0, 0.5, 0.2287], ["Si", 0.1667, 0.8333, 0.2287], ["Si", 0.0, 0.0, 0.2287], ["Si", 0.1667, 0.3333, 0.2287], ["Si", 0.3333, 0.6667, 0.2287], ["Si", 0.3333, 0.1667, 0.2287], ["Si", 0.5, 0.5, 0.2287], ["Si", 0.6667, 0.8333, 0.2287], ["Si", 0.5, 1.0, 0.2287], ["Si", 0.6667, 0.3333, 0.2287], ["Si", 0.8333, 0.6667, 0.2287], ["Si", 0.8333, 0.1667, 0.2287], ["C", 0.1667, 0.6667, 0.243], ["C", 0.3333, 0.0, 0.243], ["C", 0.1667, 0.1667, 0.243], ["C", 0.3333, 0.5, 0.243], ["C", 0.5, 0.8333, 0.243], ["C", 0.5, 0.3333, 0.243], ["C", 0.6667, 0.6667, 0.243], ["C", 0.8333, 0.0, 0.243], ["C", 0.6667, 0.1667, 0.243], ["C", 0.8333, 0.5, 0.243], ["C", 0.0, 0.8333, 0.243], ["C", 0.0, 0.3333, 0.243], ["H", 0.1667, 0.6667, 0.2673], ["H", 0.3333, 0.0, 0.2673], ["H", 0.1667, 0.1667, 0.2673], ["H", 0.3333, 0.5, 0.2673], ["H", 0.5, 0.8333, 0.2673], ["H", 0.5, 0.3333, 0.2673], ["H", 0.6667, 0.6667, 0.2673], ["H", 0.8333, 0.0, 0.2673], ["H", 0.6667, 0.1667, 0.2673], ["H", 0.8333, 0.5, 0.2673], ["H", 0.0, 0.8333, 0.2673], ["H", 0.0, 0.3333, 0.2673], ["O", 0.021, 0.1901, 0.7048], ["Pr", 0.9763, 0.8626, 0.7304], ["O", 0.4184, 0.4685, 0.8578], ["O", 0.7858, 0.3629, 0.7083], ["O", 0.8405, 0.1866, 0.9623], ["O", 0.5444, 0.0309, 0.8526], ["Al", 0.4213, 0.7313, 0.734], ["O", 0.0493, 0.2205, 0.913], ["O", 0.5368, 0.1592, 0.9141], ["O", 0.026, 0.0019, 0.9625], ["Al", 0.7898, 0.5151, 0.8762], ["O", 0.3615, 0.3254, 0.9117], ["Al", 0.6613, 0.5436, 0.7509], ["O", 0.1918, 0.527, 0.7047], ["O", 0.9366, 0.4148, 0.8086], ["Al", 0.1802, 0.1915, 0.6857], ["Al", 0.8406, 0.5369, 0.6891], ["O", 0.4975, 0.9888, 0.6583], ["Al", 0.1714, 0.7007, 0.9378], ["Al", 0.1593, 0.96, 0.8035], ["Al", 0.3425, 0.29, 0.8723], ["O", 0.5513, 0.8662, 0.7582], ["O", 0.3315, 0.868, 0.9224], ["O", 0.7135, 0.5905, 0.7124], ["O", 0.5676, 0.6493, 0.904], ["O", 0.0027, 0.5399, 0.6608], ["O", 0.4905, 0.1281, 0.7041], ["O", 0.2311, 0.146, 0.7939], ["O", 0.7013, 0.049, 0.7065], ["Al", 0.8823, 0.0044, 0.7966], ["O", 0.3455, 0.8098, 0.7076], ["O", 0.7325, 0.3383, 0.8598], ["O", 0.3116, 0.1564, 0.6591], ["O", 0.1945, 0.9156, 0.8416], ["Pr", 0.0034, 0.8708, 0.8729], ["O", 0.6998, 0.8507, 0.8696], ["Al", 0.6989, 0.8418, 0.9127], ["Al", 0.3497, 0.423, 0.7486], ["Al", 0.3825, 0.0173, 0.8365], ["O", 0.0708, 0.818, 0.7768], ["O", 0.3244, 0.1535, 0.9608], ["O", 0.8126, 0.8717, 0.6987], ["Al", 0.3502, 0.0447, 0.9296], ["O", 0.4118, 0.6037, 0.7608], ["Al", 0.4867, 0.8318, 0.6778], ["O", 0.5043, 0.535, 0.6601], ["O", 0.4895, 0.3903, 0.7573], ["O", 0.3303, 0.7067, 0.9626], ["Al", 0.5946, 0.6533, 0.8611], ["Al", 0.1553, 0.6707, 0.6888], ["O", 0.9783, 0.3835, 0.7511], ["Al", 0.0528, 0.3653, 0.7867], ["Al", 0.5835, 0.7549, 0.7871], ["Al", 0.6796, 0.9753, 0.8474], ["O", 0.8695, 0.854, 0.9163], ["O", 0.8386, 0.1432, 0.857], ["Al", 0.8785, 0.3229, 0.843], ["O", 0.8035, 0.6498, 0.6602], ["Al", 0.0173, 0.2228, 0.8747], ["O", 0.4234, 0.1862, 0.8586], ["O", 0.514, 0.678, 0.8239], ["Al", 0.3256, 0.0253, 0.6838], ["Al", 0.0209, 0.36, 0.9353], ["O", 0.3663, 0.0055, 0.7975], ["Al", 0.336, 0.557, 0.8363], ["Al", 0.4865, 0.8663, 0.9425], ["Al", 0.5307, 0.4874, 0.9234], ["Al", 0.3384, 0.5113, 0.6817], ["Al", 0.8583, 0.0511, 0.6859], ["O", 0.6952, 0.3407, 0.9631], ["O", 0.9873, 0.1905, 0.8053], ["O", 0.2043, 0.0518, 0.7095], ["Pr", 0.8974, 0.6332, 0.8058], ["O", 0.8428, 0.6597, 0.9642], ["O", 0.6407, 0.9746, 0.9177], ["O", 0.6408, 0.8306, 0.6571], ["O", 0.0391, 0.3892, 0.8644], ["Pr", 0.4298, 0.1422, 0.7548], ["O", 0.5223, 0.0276, 0.9643], ["Al", 0.1186, 0.5716, 0.8761], ["O", 0.5088, 0.4972, 0.9617], ["O", 0.1691, 0.3365, 0.7586], ["O", 0.9728, 0.9275, 0.8172], ["O", 0.5003, 0.69, 0.702], ["O", 0.7766, 0.4844, 0.7652], ["O", 0.2172, 0.4223, 0.8117], ["O", 0.8551, 0.0061, 0.7575], ["O", 0.9746, 0.6057, 0.8635], ["O", 0.3356, 0.6702, 0.6576], ["O", 0.2013, 0.8482, 0.6624], ["O", 0.675, 0.327, 0.659], ["Al", 0.6698, 0.1936, 0.6869], ["O", 0.7071, 0.694, 0.7747], ["Al", 0.7067, 0.0302, 0.747], ["O", 0.1451, 0.8265, 0.9646], ["Al", 0.1658, 0.2354, 0.8153], ["O", 0.1424, 0.5437, 0.9152], ["O", 0.2734, 0.6569, 0.8546], ["O", 0.0049, 0.5076, 0.9635], ["O", 0.7028, 0.9334, 0.8096], ["O", 0.1885, 0.0353, 0.9127], ["Al", 0.8038, 0.3526, 0.7479], ["Al", 0.6932, 0.1785, 0.9383], ["Al", 0.0893, 0.356, 0.7244], ["O", 0.2054, 0.3489, 0.6584], ["O", 0.7001, 0.4877, 0.9117], ["O", 0.1539, 0.3217, 0.9613], ["O", 0.0021, 0.6907, 0.9206], ["O", 0.007, 0.6717, 0.7082], ["O", 0.1584, 0.2011, 0.8563], ["Al", 0.8396, 0.5001, 0.9397], ["O", 0.3114, 0.3697, 0.709], ["O", 0.7417, 0.6212, 0.8534], ["Al", 0.1823, 0.1843, 0.9353], ["O", 0.6263, 0.8197, 0.9605], ["Al", 0.6733, 0.6966, 0.6843], ["Al", 0.576, 0.1866, 0.8754], ["Al", 0.9802, 0.8255, 0.9436], ["O", 0.6789, 0.175, 0.7593], ["O", 0.8497, 0.3429, 0.9195], ["O", 0.8136, 0.1606, 0.6595], ["O", 0.0107, 0.0499, 0.6597]]}, "structure_after_r2scan": {"lattice_angstrom": [[9.228, 5.328, 0.0], [-9.228, 5.328, 0.0], [0.0, 0.0, 44.042]], "sites_fractional": [["Si", 0.9994, 0.5024, 0.6235], ["Si", 0.1715, 0.8341, 0.6245], ["Si", 0.0001, 0.0045, 0.6228], ["Si", 0.17, 0.3335, 0.6218], ["Si", 0.3315, 0.6646, 0.6209], ["Si", 0.3297, 0.1654, 0.622], ["Si", 0.5006, 0.5028, 0.6227], ["Si", 0.6624, 0.8312, 0.6204], ["Si", 0.5006, 0.9979, 0.621], ["Si", 0.6672, 0.3314, 0.6226], ["Si", 0.8288, 0.6614, 0.6231], ["Si", 0.8289, 0.1636, 0.623], ["C", 0.1659, 0.6671, 0.6084], ["C", 0.3337, 0.0002, 0.6085], ["C", 0.1661, 0.1665, 0.6071], ["C", 0.3339, 0.5003, 0.6073], ["C", 0.497, 0.8314, 0.6067], ["C", 0.4992, 0.3336, 0.6095], ["C", 0.6669, 0.6665, 0.6076], ["C", 0.8316, 0.9989, 0.608], ["C", 0.6654, 0.1653, 0.6075], ["C", 0.8328, 0.4987, 0.608], ["C", 0.0007, 0.8331, 0.6112], ["C", 0.9993, 0.333, 0.61], ["Si", 0.1662, 0.6669, 0.5654], ["Si", 0.3331, 0.9998, 0.5653], ["Si", 0.1665, 0.1666, 0.5648], ["Si", 0.3336, 0.5, 0.5648], ["Si", 0.4992, 0.8329, 0.5644], ["Si", 0.4998, 0.3335, 0.5657], ["Si", 0.6667, 0.6663, 0.565], ["Si", 0.8332, 0.9999, 0.5652], ["Si", 0.6665, 0.1665, 0.565], ["Si", 0.8333, 0.4997, 0.5653], ["Si", 0.0003, 0.8331, 0.5663], ["Si", 0.9996, 0.3332, 0.5659], ["C", 0.1667, 0.5, 0.5509], ["C", 0.3333, 0.8333, 0.5509], ["C", 0.1667, 1.0, 0.5509], ["C", 0.3333, 0.3333, 0.5509], ["C", 0.5, 0.6667, 0.5509], ["C", 0.5, 0.1667, 0.5509], ["C", 0.6667, 0.5, 0.5509], ["C", 0.8333, 0.8333, 0.5509], ["C", 0.6667, 1.0, 0.5509], ["C", 0.8333, 0.3333, 0.5509], ["C", 0.0, 0.6667, 0.5509], ["C", 0.0, 0.1667, 0.5509], ["Si", 0.1667, 0.5, 0.5079], ["Si", 0.3333, 0.8333, 0.5079], ["Si", 0.1667, 1.0, 0.5079], ["Si", 0.3333, 0.3333, 0.5079], ["Si", 0.5, 0.6667, 0.5079], ["Si", 0.5, 0.1667, 0.5079], ["Si", 0.6667, 0.5, 0.5079], ["Si", 0.8333, 0.8333, 0.5079], ["Si", 0.6667, 1.0, 0.5079], ["Si", 0.8333, 0.3333, 0.5079], ["Si", 0.0, 0.6667, 0.5079], ["Si", 0.0, 0.1667, 0.5079], ["C", 0.1667, 0.6667, 0.4936], ["C", 0.3333, 0.0, 0.4936], ["C", 0.1667, 0.1667, 0.4936], ["C", 0.3333, 0.5, 0.4936], ["C", 0.5, 0.8333, 0.4936], ["C", 0.5, 0.3333, 0.4936], ["C", 0.6667, 0.6667, 0.4936], ["C", 0.8333, 0.0, 0.4936], ["C", 0.6667, 0.1667, 0.4936], ["C", 0.8333, 0.5, 0.4936], ["C", 0.0, 0.8333, 0.4936], ["C", 0.0, 0.3333, 0.4936], ["Si", 0.1667, 0.6667, 0.4507], ["Si", 0.3333, 0.0, 0.4507], ["Si", 0.1667, 0.1667, 0.4507], ["Si", 0.3333, 0.5, 0.4507], ["Si", 0.5, 0.8333, 0.4507], ["Si", 0.5, 0.3333, 0.4507], ["Si", 0.6667, 0.6667, 0.4507], ["Si", 0.8333, 0.0, 0.4507], ["Si", 0.6667, 0.1667, 0.4507], ["Si", 0.8333, 0.5, 0.4507], ["Si", 0.0, 0.8333, 0.4507], ["Si", 0.0, 0.3333, 0.4507], ["C", 1.0, 0.5, 0.4365], ["C", 0.1667, 0.8333, 0.4365], ["C", 0.0, 0.0, 0.4365], ["C", 0.1667, 0.3333, 0.4365], ["C", 0.3333, 0.6667, 0.4365], ["C", 0.3333, 0.1667, 0.4365], ["C", 0.5, 0.5, 0.4365], ["C", 0.6667, 0.8333, 0.4365], ["C", 0.5, 1.0, 0.4365], ["C", 0.6667, 0.3333, 0.4365], ["C", 0.8333, 0.6667, 0.4365], ["C", 0.8333, 0.1667, 0.4365], ["Si", 1.0, 0.5, 0.3935], ["Si", 0.1667, 0.8333, 0.3935], ["Si", 0.0, 0.0, 0.3935], ["Si", 0.1667, 0.3333, 0.3935], ["Si", 0.3333, 0.6667, 0.3935], ["Si", 0.3333, 0.1667, 0.3935], ["Si", 0.5, 0.5, 0.3935], ["Si", 0.6667, 0.8333, 0.3935], ["Si", 0.5, 1.0, 0.3935], ["Si", 0.6667, 0.3333, 0.3935], ["Si", 0.8333, 0.6667, 0.3935], ["Si", 0.8333, 0.1667, 0.3935], ["C", 0.1667, 0.6667, 0.3792], ["C", 0.3333, 0.0, 0.3792], ["C", 0.1667, 0.1667, 0.3792], ["C", 0.3333, 0.5, 0.3792], ["C", 0.5, 0.8333, 0.3792], ["C", 0.5, 0.3333, 0.3792], ["C", 0.6667, 0.6667, 0.3792], ["C", 0.8333, 0.0, 0.3792], ["C", 0.6667, 0.1667, 0.3792], ["C", 0.8333, 0.5, 0.3792], ["C", 0.0, 0.8333, 0.3792], ["C", 0.0, 0.3333, 0.3792], ["H", 0.1667, 0.6667, 0.3549], ["H", 0.3333, 0.0, 0.3549], ["H", 0.1667, 0.1667, 0.3549], ["H", 0.3333, 0.5, 0.3549], ["H", 0.5, 0.8333, 0.3549], ["H", 0.5, 0.3333, 0.3549], ["H", 0.6667, 0.6667, 0.3549], ["H", 0.8333, 0.0, 0.3549], ["H", 0.6667, 0.1667, 0.3549], ["H", 0.8333, 0.5, 0.3549], ["H", 0.0, 0.8333, 0.3549], ["H", 0.0, 0.3333, 0.3549], ["Si", 0.0009, 0.5011, 0.0014], ["Si", 0.1641, 0.8319, 0.0014], ["Si", 0.0024, 0.0007, 0.9997], ["Si", 0.166, 0.3319, 0.999], ["Si", 0.3328, 0.6707, 0.9996], ["Si", 0.3332, 0.163, 0.9991], ["Si", 0.501, 0.4976, 0.9975], ["Si", 0.6596, 0.8287, 0.9976], ["Si", 0.5045, 0.0031, 0.0014], ["Si", 0.67, 0.336, 0.0013], ["Si", 0.8341, 0.6663, 0.0007], ["Si", 0.8345, 0.1684, 0.9992], ["C", 0.1664, 0.6667, 0.015], ["C", 0.3342, 0.9988, 0.0141], ["C", 0.1689, 0.1677, 0.0138], ["C", 0.3342, 0.5012, 0.012], ["C", 0.4996, 0.8341, 0.0146], ["C", 0.4995, 0.3313, 0.0134], ["C", 0.6657, 0.6656, 0.0129], ["C", 0.8319, 0.9984, 0.012], ["C", 0.6693, 0.1688, 0.0149], ["C", 0.8347, 0.5012, 0.0153], ["C", 0.9991, 0.8342, 0.015], ["C", 0.0011, 0.3335, 0.0141], ["Si", 0.1668, 0.6666, 0.0575], ["Si", 0.3335, 0.9999, 0.0571], ["Si", 0.1673, 0.1671, 0.0568], ["Si", 0.3336, 0.5003, 0.0561], ["Si", 0.4999, 0.8332, 0.0571], ["Si", 0.4995, 0.3329, 0.0566], ["Si", 0.6662, 0.6665, 0.0563], ["Si", 0.8326, 0.9993, 0.0561], ["Si", 0.6673, 0.167, 0.0574], ["Si", 0.8335, 0.5003, 0.0576], ["Si", 0.9995, 0.8335, 0.0574], ["Si", 0.0002, 0.3331, 0.057], ["C", 0.1667, 0.5, 0.0713], ["C", 0.3333, 0.8333, 0.0713], ["C", 0.1667, 1.0, 0.0713], ["C", 0.3333, 0.3333, 0.0713], ["C", 0.5, 0.6667, 0.0713], ["C", 0.5, 0.1667, 0.0713], ["C", 0.6667, 0.5, 0.0713], ["C", 0.8333, 0.8333, 0.0713], ["C", 0.6667, 1.0, 0.0713], ["C", 0.8333, 0.3333, 0.0713], ["C", 0.0, 0.6667, 0.0713], ["C", 0.0, 0.1667, 0.0713], ["Si", 0.1667, 0.5, 0.1143], ["Si", 0.3333, 0.8333, 0.1143], ["Si", 0.1667, 1.0, 0.1143], ["Si", 0.3333, 0.3333, 0.1143], ["Si", 0.5, 0.6667, 0.1143], ["Si", 0.5, 0.1667, 0.1143], ["Si", 0.6667, 0.5, 0.1143], ["Si", 0.8333, 0.8333, 0.1143], ["Si", 0.6667, 1.0, 0.1143], ["Si", 0.8333, 0.3333, 0.1143], ["Si", 0.0, 0.6667, 0.1143], ["Si", 0.0, 0.1667, 0.1143], ["C", 0.1667, 0.6667, 0.1287], ["C", 0.3333, 0.0, 0.1287], ["C", 0.1667, 0.1667, 0.1287], ["C", 0.3333, 0.5, 0.1287], ["C", 0.5, 0.8333, 0.1287], ["C", 0.5, 0.3333, 0.1287], ["C", 0.6667, 0.6667, 0.1287], ["C", 0.8333, 0.0, 0.1287], ["C", 0.6667, 0.1667, 0.1287], ["C", 0.8333, 0.5, 0.1287], ["C", 0.0, 0.8333, 0.1287], ["C", 0.0, 0.3333, 0.1287], ["Si", 0.1667, 0.6667, 0.1715], ["Si", 0.3333, 0.0, 0.1715], ["Si", 0.1667, 0.1667, 0.1715], ["Si", 0.3333, 0.5, 0.1715], ["Si", 0.5, 0.8333, 0.1715], ["Si", 0.5, 0.3333, 0.1715], ["Si", 0.6667, 0.6667, 0.1715], ["Si", 0.8333, 0.0, 0.1715], ["Si", 0.6667, 0.1667, 0.1715], ["Si", 0.8333, 0.5, 0.1715], ["Si", 0.0, 0.8333, 0.1715], ["Si", 0.0, 0.3333, 0.1715], ["C", 1.0, 0.5, 0.1857], ["C", 0.1667, 0.8333, 0.1857], ["C", 0.0, 0.0, 0.1857], ["C", 0.1667, 0.3333, 0.1857], ["C", 0.3333, 0.6667, 0.1857], ["C", 0.3333, 0.1667, 0.1857], ["C", 0.5, 0.5, 0.1857], ["C", 0.6667, 0.8333, 0.1857], ["C", 0.5, 1.0, 0.1857], ["C", 0.6667, 0.3333, 0.1857], ["C", 0.8333, 0.6667, 0.1857], ["C", 0.8333, 0.1667, 0.1857], ["Si", 1.0, 0.5, 0.2287], ["Si", 0.1667, 0.8333, 0.2287], ["Si", 0.0, 0.0, 0.2287], ["Si", 0.1667, 0.3333, 0.2287], ["Si", 0.3333, 0.6667, 0.2287], ["Si", 0.3333, 0.1667, 0.2287], ["Si", 0.5, 0.5, 0.2287], ["Si", 0.6667, 0.8333, 0.2287], ["Si", 0.5, 1.0, 0.2287], ["Si", 0.6667, 0.3333, 0.2287], ["Si", 0.8333, 0.6667, 0.2287], ["Si", 0.8333, 0.1667, 0.2287], ["C", 0.1667, 0.6667, 0.243], ["C", 0.3333, 0.0, 0.243], ["C", 0.1667, 0.1667, 0.243], ["C", 0.3333, 0.5, 0.243], ["C", 0.5, 0.8333, 0.243], ["C", 0.5, 0.3333, 0.243], ["C", 0.6667, 0.6667, 0.243], ["C", 0.8333, 0.0, 0.243], ["C", 0.6667, 0.1667, 0.243], ["C", 0.8333, 0.5, 0.243], ["C", 0.0, 0.8333, 0.243], ["C", 0.0, 0.3333, 0.243], ["H", 0.1667, 0.6667, 0.2673], ["H", 0.3333, 0.0, 0.2673], ["H", 0.1667, 0.1667, 0.2673], ["H", 0.3333, 0.5, 0.2673], ["H", 0.5, 0.8333, 0.2673], ["H", 0.5, 0.3333, 0.2673], ["H", 0.6667, 0.6667, 0.2673], ["H", 0.8333, 0.0, 0.2673], ["H", 0.6667, 0.1667, 0.2673], ["H", 0.8333, 0.5, 0.2673], ["H", 0.0, 0.8333, 0.2673], ["H", 0.0, 0.3333, 0.2673], ["O", 0.0067, 0.1708, 0.7043], ["Pr", 0.9724, 0.8341, 0.73], ["O", 0.4059, 0.4216, 0.8563], ["O", 0.783, 0.3323, 0.7076], ["O", 0.8343, 0.1864, 0.9619], ["O", 0.5275, 0.9839, 0.8524], ["Al", 0.4009, 0.6933, 0.7338], ["O", 0.0382, 0.1998, 0.9144], ["O", 0.5317, 0.1413, 0.9152], ["O", 0.0226, 0.9994, 0.9627], ["Al", 0.7744, 0.465, 0.8767], ["O", 0.3492, 0.2923, 0.9117], ["Al", 0.6483, 0.5068, 0.7499], ["O", 0.1939, 0.5152, 0.707], ["O", 0.9194, 0.3719, 0.809], ["Al", 0.1695, 0.1762, 0.6854], ["Al", 0.8342, 0.5085, 0.6876], ["O", 0.5041, 0.9887, 0.6588], ["Al", 0.1689, 0.6853, 0.9376], ["Al", 0.1441, 0.9163, 0.8035], ["Al", 0.3274, 0.2464, 0.8726], ["O", 0.5349, 0.8273, 0.7582], ["O", 0.3262, 0.8525, 0.9219], ["O", 0.7058, 0.5612, 0.7119], ["O", 0.554, 0.61, 0.9012], ["O", 0.0027, 0.5252, 0.6606], ["O", 0.4819, 0.1123, 0.7046], ["O", 0.2162, 0.1037, 0.7944], ["O", 0.6709, 0.999, 0.7047], ["Al", 0.8642, 0.9604, 0.7963], ["O", 0.3425, 0.7936, 0.7087], ["O", 0.7144, 0.2889, 0.8606], ["O", 0.3057, 0.1465, 0.6594], ["O", 0.1728, 0.8684, 0.8419], ["Pr", 0.9672, 0.8115, 0.8705], ["O", 0.7028, 0.8051, 0.8659], ["Al", 0.6854, 0.8005, 0.9086], ["Al", 0.3361, 0.3865, 0.7485], ["Al", 0.3612, 0.9654, 0.8375], ["O", 0.0538, 0.7763, 0.7763], ["O", 0.3205, 0.143, 0.9615], ["O", 0.8099, 0.8481, 0.6985], ["Al", 0.3371, 0.0215, 0.9317], ["O", 0.3992, 0.567, 0.7605], ["Al", 0.5038, 0.8375, 0.6818], ["O", 0.5017, 0.5232, 0.66], ["O", 0.4755, 0.3521, 0.7563], ["O", 0.3271, 0.6959, 0.9625], ["Al", 0.5823, 0.6064, 0.8589], ["Al", 0.1574, 0.6567, 0.6885], ["O", 0.9721, 0.3587, 0.7518], ["Al", 0.038, 0.324, 0.787], ["Al", 0.5673, 0.7141, 0.7865], ["Al", 0.6658, 0.9308, 0.8479], ["O", 0.864, 0.838, 0.9151], ["O", 0.8252, 0.1003, 0.8575], ["Al", 0.8627, 0.2786, 0.8433], ["O", 0.7996, 0.634, 0.66], ["Al", 0.0026, 0.1841, 0.8761], ["O", 0.403, 0.1352, 0.8601], ["O", 0.499, 0.6341, 0.8233], ["Al", 0.3171, 0.015, 0.6842], ["Al", 0.0129, 0.3442, 0.9356], ["O", 0.3477, 0.9591, 0.7982], ["Al", 0.3218, 0.5129, 0.8361], ["Al", 0.4858, 0.8517, 0.9409], ["Al", 0.5184, 0.4566, 0.9231], ["Al", 0.337, 0.4994, 0.6818], ["Al", 0.8485, 0.024, 0.6848], ["O", 0.692, 0.3447, 0.964], ["O", 0.9717, 0.1468, 0.8046], ["O", 0.1908, 0.0319, 0.7094], ["Pr", 0.8792, 0.5893, 0.805], ["O", 0.8501, 0.6633, 0.9636], ["O", 0.6088, 0.9117, 0.9103], ["O", 0.6432, 0.8231, 0.6576], ["O", 0.021, 0.3496, 0.8655], ["Pr", 0.427, 0.1111, 0.757], ["O", 0.5239, 0.0185, 0.9635], ["Al", 0.1059, 0.535, 0.8759], ["O", 0.5036, 0.4849, 0.9611], ["O", 0.1555, 0.299, 0.758], ["O", 0.954, 0.8817, 0.8167], ["O", 0.4971, 0.6709, 0.7023], ["O", 0.7576, 0.4408, 0.7647], ["O", 0.1995, 0.378, 0.8121], ["O", 0.8383, 0.9641, 0.7569], ["O", 0.9586, 0.565, 0.8639], ["O", 0.332, 0.6615, 0.6589], ["O", 0.2012, 0.8404, 0.6624], ["O", 0.6792, 0.3243, 0.6594], ["Al", 0.6562, 0.1703, 0.6851], ["O", 0.692, 0.6521, 0.7751], ["Al", 0.6903, 0.9871, 0.7461], ["O", 0.1505, 0.8247, 0.9641], ["Al", 0.1486, 0.1914, 0.8159], ["O", 0.1361, 0.5236, 0.9154], ["O", 0.2595, 0.6139, 0.854], ["O", 0.005, 0.5072, 0.9635], ["O", 0.6855, 0.893, 0.8092], ["O", 0.1652, 0.9998, 0.9166], ["Al", 0.7953, 0.3174, 0.747], ["Al", 0.6884, 0.1996, 0.9413], ["Al", 0.0835, 0.3355, 0.7246], ["O", 0.1999, 0.34, 0.6585], ["O", 0.6944, 0.4697, 0.912], ["O", 0.1473, 0.3124, 0.9616], ["O", 0.0025, 0.6812, 0.92], ["O", 0.0012, 0.6482, 0.7073], ["O", 0.1416, 0.1604, 0.8573], ["Al", 0.846, 0.5095, 0.9397], ["O", 0.3001, 0.3485, 0.7083], ["O", 0.7281, 0.5706, 0.8519], ["Al", 0.1674, 0.1623, 0.9369], ["O", 0.6226, 0.8141, 0.9614], ["Al", 0.6687, 0.6739, 0.6846], ["Al", 0.5581, 0.1357, 0.8761], ["Al", 0.9967, 0.835, 0.9407], ["O", 0.6704, 0.1378, 0.7577], ["O", 0.846, 0.3436, 0.9198], ["O", 0.805, 0.1436, 0.6601], ["O", 0.0048, 0.0372, 0.6594]]}, "definitions": "The barrier for holes is the channel's valence edge less the insulator's, and that for electrons is the insulator's conduction edge less the channel's. By our own rule, the glass's valence edge passes over one filled level for every 20 anions, which in oxides usually puts it 0.2 to 0.7 eV under the highest, and with nitrogen can put it further. Its conduction edge passes over up to as many empty levels that are spread over fewer than ten atoms.", "run_times": ["r²SCAN and HSE06 on the channel's crystal in our DFT code (8 atoms): 8 s on 16 vCPUs (Intel Xeon).", "melt, quench and vibrations of the glass with PET-MAD, 6 runs (120 atoms): 2,309 to 3,077 s each on 4 vCPUs (AMD EPYC).", "r²SCAN relaxation of the glass in our DFT code, 6 runs (120 atoms): 86 to 641 s each on 16 vCPUs (AMD EPYC, Intel Xeon).", "levels of the glass in our DFT code, once with HSE06 and twice with dielectric-dependent PBE0, 6 runs (120 atoms): 146 to 392 s each on 16 vCPUs (AMD EPYC, Intel Xeon).", "melt and quench of the insulator on the channel with PET-MAD, 10 runs (290 atoms): 682 to 1,990 s each on 16 vCPUs (AMD EPYC, Intel Xeon).", "r²SCAN relaxation of the stack in our DFT code, 10 runs (386 atoms): 260 to 548 s each on 16 vCPUs (Intel Xeon)."]}